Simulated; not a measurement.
{"formula": "Pd5AgAu4", "space_group": "P4/mmm", "property": "Mössbauer parameters", "of": {"nucleus": "197Au"}, "method": {"name": "r²SCAN", "program": "dft", "known_error": "Those of linear gold(I) were 11 to 38% too small, and those of square-planar gold(III) up to 1.9 mm/s off, most of all where the measured one is near zero."}, "notes": ["Spin–orbit coupling is left out, which can move the gradients at and beside Au. In our tests it moved some heavy elements' by next to nothing, and Bi's in Bi₂Se₃ by over half."], "caution": "Some of these results are doubtful; see the notes after them.", "values": {"sites": {"Au1": {"isomer_shift_mm_per_s": null, "quadrupole_splitting_mm_per_s": -0.1, "Vzz_1e21_V_per_m2": -0.94, "asymmetry": 0, "Vzz_axis": "along c"}, "Au2": {"isomer_shift_mm_per_s": null, "quadrupole_splitting_mm_per_s": -0.11, "Vzz_1e21_V_per_m2": -1.08, "asymmetry": 0, "Vzz_axis": "along c"}}}, "structure": {"cell": {"a": 2.841, "c": 19.982}, "sites": [["Pd", "1a", 0, 0, 0], ["Pd", "2g", 0, 0, 0.2003], ["Pd", "2g", 0, 0, 0.4005], ["Ag", "1d", 0.5, 0.5, 0.5], ["Au", "2h", 0.5, 0.5, 0.1001], ["Au", "2h", 0.5, 0.5, 0.3005]], "relaxed_in": "r²SCAN", "starting_structure": "a calculated one from the Alexandria database"}, "ground_state": {"method": "r²SCAN", "program": "dft", "energy_above_hull_meV_per_atom": 20, "magnetic_order": "none"}, "notes_on_the_results": {"notes": ["The parameters are for atoms at rest. Velocities are for the γ ray of 77.3 keV. The splitting has the sign of eQVzz, for the ground level's tabulated quadrupole moment Q of +547 mb (Stone, IAEA, INDC(NDS)-0833, 2021). A site's number counts its element's sites in the structure's order.", "At Au1 the isomer shift comes out as +0.23 mm/s.", "At Au2 the isomer shift comes out as +0.25 mm/s.", "At Au2, a coarser mesh of k-points changes the quadrupole splitting by 0.02 mm/s.", "By Löwdin's projections in the DFT code, Au1's d orbitals hold 9.73 electrons, and dxy + dx²−y² − (dxz + dyz)/2 − dz² is −0.01, with z along the axis of Vzz; Au2's d orbitals hold 9.73 electrons, and dxy + dx²−y² − (dxz + dyz)/2 − dz² is −0.01, with z along the axis of Vzz. These counts move charge from anions to cations, so they compare only between sites with like neighbours, and to about 0.03 electron. A positive imbalance makes Vzz more positive, but uneven p orbitals, which aren't counted, often outweigh it.", "The isomer shift is against a source in Pt, from the density at the nucleus by a straight line that is fitted to the measured shifts of 12 sites. It misses those by nearly a fifth of their range, so the shift isn't given as a value."]}, "run_times": {"this_property": ["r²SCAN single point with electric field gradients (10 atoms, 2,400 k-points): 77 s on 4 vCPUs (Intel Xeon).", "r²SCAN single point with electric field gradients on a coarser k-mesh as a check (10 atoms, 1,156 k-points): 71 s on 4 vCPUs (Intel Xeon).", "r²SCAN single point (10 atoms, 576 k-points): 30 s on 4 vCPUs (AMD EPYC).", "Together these used 12 vCPU-minutes."]}}